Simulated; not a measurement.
{"formula": "TiTa5W4", "space_group": "P4/mmm", "property": "magnetic ground state among collinear orders", "method": {"name": "r²SCAN", "program": "dft", "known_error": "On metals with no moment on V to Ni or in an f shell in our tests, it told rightly whether a magnet has a net moment or is an antiferromagnet in 4 of 7, gave moments to 7 of 18 that have no magnetic order, and made weak magnets' moments several times too large. Its competing phases and elements may have used any of our builds. Put on one zero, their energies agreed within 0.13 meV per atom in nine of ten, but about one magnetic run in fifty ended in another state."}, "notes": ["The moments are spins alone, and a site's is that within a sphere whose radius is about 0.4 of its atom's shortest bond.", "A label such as W1 counts that element's sites, in the structure's order.", "The values with spin–orbit coupling rest on a further run, with no atom moved and the spins started along c. All the others leave it out."], "caution": "Some of these results are doubtful; see the notes after them.", "structure": {"cell": {"a": 3.237, "c": 16.199}, "sites": [["Ti", "1a", 0, 0, 0], ["Ta", "1d", 0.5, 0.5, 0.5], ["Ta", "2h", 0.5, 0.5, 0.1052], ["Ta", "2h", 0.5, 0.5, 0.3015], ["W", "2g", 0, 0, 0.2008], ["W", "2g", 0, 0, 0.4008]], "relaxed_in": "r²SCAN", "starting_structure": "a calculated one from the Alexandria database"}, "values": {"magnetic_order": "antiferromagnetic", "kind_of_order_is_decided_in_this_method": true, "net_moment_μB_per_formula_unit": 0.0, "site_moments_μB": {"Ti": [0.78, -0.78], "W1": [0.04, -0.04]}, "with_spin_orbit": {"sizes_of_spin_moments_μB": {"Ti": 0.75}}, "without_it_on_the_same_k_points": {"sizes_of_spin_moments_μB": {"Ti": 0.74}}, "list_of_orders": [{"order": "the ground state's order (spins opposed in all of the Ti–Ti pairs at 3.24 Å and half at 16.18 Å)", "energy_meV_per_magnetic_atom": -21}, {"order": "spins opposed in all of the Ti–Ti pairs at 3.24 Å and all at 16.18 Å", "energy_meV_per_magnetic_atom": -18.9}, {"order": "spins opposed in all of the Ti–Ti pairs at 3.24 Å and none at 16.18 Å", "energy_meV_per_magnetic_atom": -17.4}, {"order": "no moments", "energy_meV_per_magnetic_atom": 0}]}, "ground_state": {"method": "r²SCAN", "program": "dft", "energy_above_hull_meV_per_atom": 33}, "notes_on_the_results": {"notes": ["By their coarse meshes of k-points, the list's energies can be several meV off.", "Spins are opposed in all of the Ti–Ti pairs at 3.24 Å and in none at 4.58 Å. Only some starts reach its moments, and DFT often gives such a metal moments that the real one lacks, so this one's may not be real.", "This is the lowest state found from ten collinear starts. The list's distances and energies, per Ti, are from rougher runs with fewer k-points, on the structure relaxed from parallel spins. With the two compared states relaxed and with the full k-points, this state lies 18.6 meV per Ti below the state without moments."]}}